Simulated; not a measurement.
{"formula": "Ca2(OH)2BrCl", "space_group": "P3m1", "property": "orbital make-up of the electronic states", "method": {"name": "r²SCAN, with Löwdin's projections of the states", "program": "our DFT code", "known_error": "In our tests on 61 crystals, our DFT code and VASP agreed within 0.05 eV on a centre and 1 point on a share nine times in ten, but another choice of orbitals often changes a share by 10 to 60% of itself, and typically moves a centre by 0.1 eV, or by 0.3 for an early metal's d and 0.7 for a metal's p."}, "notes": ["Our DFT code projects the states on free atoms' orbitals, made orthogonal by Löwdin's method, and our own script averages over energy, so counts and shares are approximate.", "A shell's centre is the mean energy of the middle 80% of its filled states, over all its element's atoms, and its marks are the means around their 10% and 90% points. Its count includes its share of the bonds, so a formally empty shell has one too.", "What a shell has below the lowest energy that is counted, as in the 2s bands of N, O and F, is left out, so its count can be short.", "Energies are from the valence-band top, and states are counted down to −12 eV. A shell may have gaps between its marks, so its centre is a mean and needn't be a level. Weight in a distant band can pull a mark far out, and the centre too.", "The shares of the highest filled and the lowest empty state are means over any states that are degenerate with them. Those within 0.3 eV can differ, since a flatter band nearby can outweigh that state.", "The empty d shell of Ca is projected on for the shares, and not for the counts.", "The d shell of Ca is wide enough to take in part of the neighbours' states, so its weight in the filled states can be too high.", "These states are calculated without spin–orbit coupling, which would split Br 4p.", "The remaining notes are on the crystal's structure and ground state.", "The gap in r²SCAN is typically 20 to 30% too narrow, by our tests."], "caution": "Some of these results are doubtful; see the notes after them.", "values": {"filled_shells": {"O 2p": {"electrons_per_atom": 5.2, "centre_eV": -2.44, "lower_mark_eV": -5.1, "upper_mark_eV": -1.1}, "H 1s": {"electrons_per_atom": 0.3, "centre_eV": -5.1, "lower_mark_eV": -5.2, "upper_mark_eV": -4.6}, "Br 4p": {"electrons_per_atom": 5.7, "centre_eV": -1.19, "lower_mark_eV": -2.2, "upper_mark_eV": -0.3}, "Cl 3p": {"electrons_per_atom": 5.8, "centre_eV": -1.97, "lower_mark_eV": -2.7, "upper_mark_eV": -1.2}}, "shares_within_0.3_eV_of_the_valence_band_top_percent": {"Br 4p": 91, "O 2p": 6, "Ca 3d": 2, "the rest": 1}, "shares_within_0.3_eV_of_the_conduction_band_bottom_percent": {"H 1s": 7, "Ca 3d": 4, "O 2p": 1, "Br 4p": 1, "Cl 3p": 1, "the rest": 87}, "shares_of_the_highest_filled_state_percent": {"Br 4p": 92, "O 2p": 6, "Ca 3d": 1}, "shares_of_the_lowest_empty_state_percent": {"H 1s": 6, "Ca 3d": 3, "O 2p": 1, "the rest": 90}}, "structure": {"cell": {"a": 3.898, "c": 10.09}, "sites": [["Ca", "1a", 0, 0, 0], ["Ca", "1b", "1/3", "2/3", 0.4823], ["O", "1c", "2/3", "1/3", 0.4199], ["O", "1c", "2/3", "1/3", 0.9367], ["H", "1c", "2/3", "1/3", 0.3241], ["H", "1c", "2/3", "1/3", 0.8408], ["Br", "1a", 0, 0, 0.6789], ["Cl", "1b", "1/3", "2/3", 0.1781]], "relaxed_in": "r²SCAN", "starting_structure": "a calculated one from the Open Quantum Materials Database"}, "ground_state": {"method": "r²SCAN", "program": "our DFT code", "energy_above_hull_meV_per_atom": 1, "magnetic_order": "none"}, "notes_on_the_results": {"notes": ["The rest of the states lies in shells that aren't named, such as most elements' outer s, or in no orbital, as between the atoms. At the conduction-band bottom it is so large that the named shells are a poor description. Most metals' empty p shells aren't projected on, so their neighbours' counts and shares take in part of that weight."]}, "run_times": {"this_property": ["Our DFT code, r²SCAN single point with density of states, 2 runs (8 atoms, 192 k-points, 1,536-point k-mesh for the density of states): 7 to 13 s each on 16 vCPUs.", "Of these, the runs added for the analysis of the shells (methods run: r²SCAN) used 1.9 vCPU-minutes.", "Of these, the runs added for the analysis of the band edges (methods run: r²SCAN) used 3.5 vCPU-minutes.", "A calculation may also rest on runs that weren't added for it."]}}